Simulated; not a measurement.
{"title": "Selective deposition: the packing of a layer of IiPr [1,3-diisopropylimidazol-2-ylidene] on bare W(110)", "series": [{"series": "Selective deposition: a layer of IiPr [1,3-diisopropylimidazol-2-ylidene] on each surface", "what_changes": "the surface"}, {"series": "Selective deposition: a layer of each inhibitor on bare W(110)", "what_changes": "the inhibitor"}], "layer": "a layer of C₉H₁₅N₂ from IiPr, held by C–W and N–W bonds", "equation": "IiPr → C₉H₁₅N₂* + ½ H₂", "notation": "A star marks what is bound to the surface.", "method": {"slab": "The slab was cut from the bulk crystal, with 4 atomic layers. The lowest 2 are held at the bulk's places. Its pattern was then repeated in a wider cell. For this record DFT relaxed all but the 42 held atoms of the slab's 84 (W₈₄), in a periodic cell of 12.94 by 12.94 Å at 118° (1.48 nm²) that is 27.5 Å high.", "dft": "Plane-wave PAW DFT, with a cutoff of 510 eV (around which the plane waves fade out), a 2×2 mesh of k-points shifted from Γ by 0.5 and 0.5 of a step, Gaussian smearing of 0.2 eV and a dipole correction. Each gas is one molecule in a box, at the same cutoff. Structures were converged on r²SCAN+rVV10's own forces, nearly always to 0.04 eV/Å, and to 0.1 unless a doubt says otherwise, by our optimiser, in which a learned potential only chooses the next point. Each energy is then a single point with a search for lower electronic states, magnetic ones included. The values in optB88-vdW, rev-vdW-DF2 and RPBE are such single points on r²SCAN+rVV10's structures, and not those methods' own minima or saddles. RPBE has no dispersion term, so can put a state that dispersion binds, as it does a large adsorbed molecule, far too high.", "form": "Its form is the product of a first reaction on the clean face: scission of one of its C–H bonds. Our rule on r²SCAN+rVV10's rates picked it as the likeliest to last, of the forms that were calculated. The hydrogen that it leaves on the face is taken to go as H₂, with no barrier calculated. The fragment may well go on to lose more, which this layer leaves out.", "search": "Molecules were added one at a time, from 309 starts in all, which the potential PET-MAD (PET-MAD-S 1.6, learned from r²SCAN without spin), with D3(BJ) added, relaxed and ranked. The molecules could change their sites, and evenly spaced starts were tried too. The best were also annealed from 450 K with a second learned potential. At each listed coverage DFT took a few steps from the best few of each search, and relaxed the lowest. A lower packing may exist.", "lower_forms": "In r²SCAN+rVV10, the search for a precursor's reactions on this layer found the cell with 2 molecules 0.15 eV lower. DFT relaxed each such form, in which molecules or protons have moved. The energies below are the lowest forms', but the structures, their other properties and the run times are the first search's. RPBE wasn't run on all those forms, so some energies lack it."}, "known_errors": ["This method's transition states missed our check against measurements: r²SCAN+rVV10 put 18 of 19, mostly of small molecules on silicon and metals, lower against the gas than experiments do, and was off by 0.38 eV on average (76% of their mean size, or 3.7 decades in a rate at 250 °C), and rev-vdW-DF2 by 0.30 eV (59%). A second check judged r²SCAN+rVV10's mean errors by pass marks that we fixed beforehand. Its measurements are mostly of small molecules, and its desorptions mostly of weakly bound ones, near 200 K. The 55 free-energy barriers to desorption from metals were 22% off, mostly too high, which passes, but is no better than guessing one value for all (rev-vdW-DF2 was 30% off, mostly too low, and misses). Without Au and Ag r²SCAN+rVV10's error is 32%, which would miss. The 31 on bare oxides and graphite were 18% off, which passes (rev-vdW-DF2 was 29% off, and misses). The 20 prefactors of desorption were 1.5 decades off, mostly too high, which only just passes, but is no better than guessing one value for all. The 16 free-energy barriers to a first reaction on metals were 26% off, mostly too low, which misses (rev-vdW-DF2 was 26% off, mostly too low, and misses). The 14 free-energy barriers to a layer's decomposition on metals were 51% off, mostly too high, which misses, and is no better than guessing one value for all (rev-vdW-DF2 was 50% off, and misses). The worst was four times too high, in a perfect layer that left its fragments no free site, and 3 more layers gave no value. The 10 chances that a precursor reacts at a collision were 4.2 decades off, too high in 8, which misses, and is no better than guessing one value for all (rev-vdW-DF2 was 4.0 decades off, too high in 8, and misses). About half of those references are our estimates from the dose that saturates a face, whereas the calculation is for its best site. The 12 chances that H₂ or CH₄ reacts at a collision with a metal were 1.6 decades off, too high in 12, which passes (rev-vdW-DF2 was 1.0 decades off, too high in 10, and passes). The 43 full layers' densities were 27% off, which misses. On metals the outcome was right for 42 of 43 molecules that react on heating, and 18 of 27 that leave whole, which misses. Another 5 of its slowest cases hadn't ended. No rate was checked for a precursor of Mo, Ru or Hf, on a native oxide, or for any precursor on a layer.", "Of 30 random early layers that were searched again, twice as hard and from another seed, 28 (nine on conductors) were compared in r²SCAN+rVV10, as the other two had since been given another form. The full layer's count changed in 10 (36%), by one molecule in seven and by two in three, so its density is rough. At the same coverage the mean energy of adding moved by 0.05 eV on average (4% of its mean size), either way. The first molecule's moved by over 0.1 eV in five, and by 0.69 eV (32%) at most.", "Every molecule takes one form, that of the first on the clean face, and counts only if it lies about as close to the face as that. Later reactions, such as further bonds to the face or cross-links, are left out, as are the barriers to adding each molecule. The cell holds a whole number of molecules, so the density comes in steps of 0.67 per nm². A real layer has disorder and gaps that so small a cell can't show.", "Energies are electronic ones, extrapolated to no smearing, with no zero-point, thermal or entropy terms and no spin–orbit coupling. They hold for this slab and coverage, and the slab's size wasn't varied for this case.", "These are calculated steps on ideal slabs, and no forecast of whether or where a film grows, even where the methods agree. A rule that we built on such steps called 22 of 50 published cases of selective deposition rightly (44%), where always saying “no selectivity” gets 25."], "coverages": {"about": "An energy of adding is the equation's, for each molecule that was added since the row before, and is negative where that is favourable. Heights are those of each molecule's top atom above the clean face's four highest heavy atoms. The hidden share and the widest opening (a circle's diameter) are of the molecules' van der Waals spheres, seen from straight above. The spacing is the mean distance to the nearest molecule's foot. Charges are Bader's, for each molecule's largest fragment. All but the energies are r²SCAN+rVV10's.", "in_order": [{"molecules": 0, "per_nm2": 0.0, "dipole_e_Å": 0.07, "work_function_eV": 4.96}, {"molecules": 1, "per_nm2": 0.7, "energy_of_adding_eV": {"r²SCAN+rVV10": -3.84, "rev-vdW-DF2": -3.42, "optB88-vdW": -3.24, "RPBE": -0.9}, "bonds_to_the_face": {"N–W": {"for_each_molecule": 2.0, "mean_Å": 2.12}, "C–W": {"for_each_molecule": 8.0, "mean_Å": 2.37}}, "heights_Å": [4.6], "spacing_Å": 12.9, "hidden_share": 0.37, "widest_opening_Å": 6.7, "charge_e": -1.69, "dipole_e_Å": 1.09, "work_function_eV": 3.7}, {"molecules": 2, "per_nm2": 1.3, "is": "the full layer", "bonds_to_the_face": {"N–W": {"for_each_molecule": 2.0, "mean_Å": 2.13}, "C–W": {"for_each_molecule": 8.0, "mean_Å": 2.37}}, "heights_Å": [4.6, 5.3], "spacing_Å": 6.9, "hidden_share": 0.71, "widest_opening_Å": 3.4, "charge_e": -1.79, "dipole_e_Å": 1.69, "work_function_eV": 2.97}, {"molecules": 3, "per_nm2": 2.0, "is": "one more than the full layer", "bonds_to_the_face": {"N–W": {"for_each_molecule": 2.0, "mean_Å": 2.12}, "C–W": {"for_each_molecule": 8.0, "mean_Å": 2.38}}, "heights_Å": [5.2, 5.4, 5.6], "spacing_Å": 6.4, "hidden_share": 0.93, "widest_opening_Å": 1.8, "charge_e": -1.85, "dipole_e_Å": 2.05, "work_function_eV": 2.54}]}, "full_layer": {"criterion": "By our own criterion the layer is full once further molecules would each gain over 2.0 eV less than the first, on average. That is, roughly and within bounds of our own, how much more weakly a molecule could bind and still be taken up and stay at 200 °C.", "molecules": 2, "per_nm2": 1.3, "count_by_each_method_among_the_listed_coverages": {"r²SCAN+rVV10": 2, "rev-vdW-DF2": 2, "optB88-vdW": 2}}, "values": [{"quantity": "the energy of adding the first molecule", "eV": {"r²SCAN+rVV10": -3.84, "rev-vdW-DF2": -3.42, "optB88-vdW": -3.24, "RPBE": -0.9}, "agreement": "The slab's 3 methods with dispersion agree on the sign, and span 0.60 eV, or 16% of r²SCAN+rVV10's value. RPBE, without dispersion, has the same sign as r²SCAN+rVV10."}, {"quantity": "the mean energy of adding a molecule, up to the full layer", "eV": {"r²SCAN+rVV10": -3.82, "rev-vdW-DF2": -3.4, "optB88-vdW": -3.25}, "agreement": "The slab's 3 methods with dispersion agree on the sign, and span 0.57 eV, or 15% of r²SCAN+rVV10's value."}], "notes": ["On a 3×3 mesh of k-points, r²SCAN+rVV10 moves the first molecule's energy by -0.11 eV (3%).", "On a 3×3 mesh of k-points, r²SCAN+rVV10 moves the full layer's mean energy by -0.04 eV (1%)."], "structure": {"about": "The full layer as r²SCAN+rVV10 relaxed it, in Å, without the hydrogens on carbon. The vacuum lies along +z.", "cell_in_the_plane": [[12.94, 0.0], [-5.99, 11.47]], "molecules": ["C 11.11 8.45 16.12; C 10.04 7.38 16.07; C 10.65 6.01 16.30; N 9.28 7.41 14.77; C 8.81 8.72 14.28; N 7.41 8.81 14.69; C 6.77 9.89 15.52; C 7.83 10.60 16.34; C 5.96 10.86 14.66; C 6.92 7.45 14.69; C 8.08 6.54 14.77", "C 8.43 -0.75 16.23; C 8.16 0.71 15.89; C 7.75 1.50 17.11; N 7.17 0.81 14.77; C 6.71 2.16 14.32; N 5.30 2.24 14.71; C 4.60 3.32 15.51; C 5.59 4.10 16.37; C 3.79 4.27 14.63; C 4.82 0.89 14.73; C 5.95 -0.03 14.82"], "atoms_of_the_face_that_they_are_bonded_to": "W 2.33 3.79 12.69; W -0.78 10.88 12.76; W 5.00 2.13 12.63; W 4.76 4.95 12.70; W 7.73 0.53 12.69; W 7.55 3.29 12.73; W 7.30 5.96 12.75; W 4.47 10.36 12.66; W -3.07 7.07 12.72; W 7.12 8.69 12.62; W -0.05 0.04 12.71; W -3.28 9.87 12.71"}, "run_times": ["search for a layer's packing with the learned potential PET-MAD and D3(BJ), 4 runs (110 to 188 atoms): 268 to 734 s each on 32 vCPUs (Intel Xeon).", "r²SCAN+rVV10 relaxation, with the learned potential PET-MAD choosing the steps, 3 runs (84 to 110 atoms): 109 to 288 s each on 16 vCPUs (AMD EPYC, Intel Xeon).", "r²SCAN+rVV10 single point, with a search for lower electronic states, 7 runs (84 to 188 atoms): 707 to 1,530 s each on 16 vCPUs (AMD EPYC, Intel Xeon).", "anneals by molecular dynamics, and relaxations with a learned potential, and not DFT, 4 runs (110 to 188 atoms): 152 to 177 s each on one shared H100.", "r²SCAN+rVV10 start of a relaxation, with the learned potential PET-MAD choosing the steps, 20 runs (110 to 188 atoms): 156 to 946 s each on 16 vCPUs (AMD EPYC, Intel Xeon).", "r²SCAN+rVV10 relaxation of a molecule in the DFT code, with the learned potential PET-MAD choosing the steps, 2 runs (2 to 27 atoms): 13 to 125 s each on 8 vCPUs (AMD EPYC, Intel Xeon).", "r²SCAN+rVV10 single point of a molecule in the DFT code, with a search for lower electronic states, 2 runs (2 to 27 atoms): 14 to 37 s each on 8 vCPUs (AMD EPYC).", "search for a layer's weakest molecule with the learned potential PET-MAD and D3(BJ) (136 atoms): 39 s on 16 vCPUs (AMD EPYC).", "rev-vdW-DF2 single point, with a search for lower electronic states, 5 runs (84 to 162 atoms): 321 to 1,675 s each on 16 vCPUs (AMD EPYC, Intel Xeon).", "optB88-vdW single point, with a search for lower electronic states, 5 runs (84 to 162 atoms): 448 to 1,130 s each on 16 vCPUs (AMD EPYC, Intel Xeon).", "RPBE single point, with a search for lower electronic states, 5 runs (84 to 162 atoms): 514 to 1,657 s each on 16 vCPUs (AMD EPYC, Intel Xeon).", "rev-vdW-DF2 single point of a molecule in the DFT code, with a search for lower electronic states, 2 runs (2 to 27 atoms): 14 to 63 s each on 8 vCPUs (AMD EPYC, Intel Xeon).", "optB88-vdW single point of a molecule in the DFT code, with a search for lower electronic states, 2 runs (2 to 27 atoms): 14 to 62 s each on 8 vCPUs (AMD EPYC, Intel Xeon).", "RPBE single point of a molecule in the DFT code, with a search for lower electronic states, 2 runs (2 to 27 atoms): 7 to 38 s each on 8 vCPUs (AMD EPYC, Intel Xeon).", "r²SCAN+rVV10 single point, with a search for lower electronic states, 3 runs (84 to 136 atoms): 567 to 1,989 s each on 32 vCPUs (AMD EPYC, Intel Xeon)."]}